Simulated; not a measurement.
{"formula": "ScAl", "space_group": "Pm-3m", "property": "relaxed structure and ground state", "method": {"name": "revPBE", "program": "dft", "in_general": "The crystal is relaxed with density functional theory in a plane-wave PAW code, using revPBE, a GGA functional, with spin. DFT starts from a learned potential's guess (PET-MAD or PET-OMat) where that lies near the starting structure, and from the starting structure too where the guess goes far. A few collinear magnetic orders are tried wherever a moment survives, and the relaxation keeps the starting symmetry unless such an order lowers it. All this is at 0 K, for perfectly ordered crystals, without zero-point energy, spin–orbit coupling, a Hubbard U or long-range dispersion forces."}, "values": {"volume_Å3_per_atom": 19.69, "density_g_per_cm3": 3.03, "formation_energy_eV_per_atom": -0.436, "band_gap_eV": 0.0, "magnetic_order": "none"}, "structure": {"cell": {"a": 3.402}, "sites": [["Sc", "1a", 0, 0, 0], ["Al", "1b", 0.5, 0.5, 0.5]], "relaxed_in": "revPBE", "starting_structure": "a calculated one from the Materials Project", "before_relaxation": {"space_group": "Pm-3m", "cell": {"a": 3.37}, "sites": [["Sc", "1a", 0, 0, 0], ["Al", "1b", 0.5, 0.5, 0.5]]}}, "notes_on_the_results": {"notes": ["Relaxed ScAl: space group Pm-3m, 2 atoms in the primitive cell, 19.69 Å³ per atom, 3.03 g/cm³", "Neighbours: Sc has 8 Al at 2.95 Å and 6 Sc at 3.40 Å. Al has 8 Sc at 2.95 Å [cube]. The shortest Al–Al distance is 3.40 Å.", "Formation energy: −0.436 eV per atom, from hcp Sc (space group P6_3/mmc, ferromagnetic in revPBE, unlike the real metal) and fcc Al (space group Fm-3m).", "Magnetism: no moments. No lower state came from starting with parallel or opposed spins.", "Band gap (revPBE): none, so it is a metal. The density of states at the Fermi level, averaged over about 0.1 eV, is 0.41 per eV per atom."]}, "run_times": {"this_calculation": ["revPBE single point, 10 runs: from 3 s (2 atoms, 256 k-points, spin-polarised) to 4 s (4 atoms, 686 k-points, spin-polarised, light settings) on 4 vCPUs (AMD EPYC), summing to 33 s.", "revPBE relaxation, 2 runs (2 atoms): 4 s (5,324 k-points, 2 steps) and 5 s (2,916 k-points, 5 steps) on 4 vCPUs (AMD EPYC).", "revPBE single point with band energies (2 atoms, 1,024 k-points, bands at 190 k-points): 3 s on 4 vCPUs (AMD EPYC).", "Together these used 3.0 vCPU-minutes."]}}